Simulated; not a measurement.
{"formula": "Al3TiN4", "space_group": "Pm-3m", "property": "dilute substitutional solute", "of": {"solute": "O", "on_the_site_of": "N"}, "method": {"name": "r²SCAN supercell, relaxed in a fixed cell and corrected for its strain", "program": "dft", "known_error": "In pure non-magnetic metals, plain r²SCAN missed 22 measured heats of solution by 0.13 eV on average and up to 0.5, 32 changes of volume by 0.6 Å³ and up to 3.8, with transition metals' the worst, and 18 bindings with a vacancy by 0.07 eV and up to 0.2, and all three heats at saturation were 0.3 to 0.7 eV too high; no compound was checked; no magnet was checked in this functional."}, "notes": ["No site between the atoms was calculated. Each relaxation kept its starting symmetry, so a lower form with less would have been missed. Zero-point motion and the entropy of vibrations are left out.", "An element's sites are numbered in the order in which the structure lists them."], "caution": "The crystal's structure or ground state is in some doubt; see the notes after the results.", "values": {"replaces": "N", "site": ["N", "3d", 0.5, 0, 0], "heat_of_solution_from_its_element_eV": -3.84, "chemical_potential_of_the_replaced_atom_for_that_heat_from_its_element_eV": -2.84, "heat_of_solution_at_saturation_eV": 1.39, "change_of_volume_Å3_per_solute_atom": 0.7}, "structure": {"cell": {"a": 4.109}, "sites": [["Al", "3c", 0, 0.5, 0.5], ["Ti", "1a", 0, 0, 0], ["N", "1b", 0.5, 0.5, 0.5], ["N", "3d", 0.5, 0, 0]], "relaxed_in": "r²SCAN", "starting_structure": "an ordered model of a disordered alloy, made by putting other elements into a structure from the Materials Project or the Crystallography Open Database and relaxing it with the learned potential PET-OMat"}, "ground_state": {"method": "r²SCAN", "program": "dft", "energy_above_hull_meV_per_atom": 293, "magnetic_order": "ferromagnetic", "kind_of_order_is_decided_in_this_method": false}, "notes_on_the_results": {"notes": ["One atom of O took the place of one of N in a ferromagnetic supercell of 96 atoms that repeats every 10.1 Å, and the atoms were relaxed in the fixed cell. Each of two unlike sites was calculated.", "Its heat of solution on N2 is −3.84 eV, counted from O₂ molecules, so dissolving it gives off heat. That is for the growth of the host that favours the solute most, with a chemical potential, counted from the element at 0 K, of −2.84 eV for N, in equilibrium with solid AlN from the Materials Project and solid AlTi₄N₃ from the Materials Project. It would be −3.62 eV on N1. At saturation the heat on N2 is 1.39 eV, with chemical potentials, counted from the elements at 0 K, of −5.24 eV for O and −2.84 eV for N, in equilibrium with solid AlN from the Materials Project, solid Al₂O₃ from the Materials Project and solid AlTi₄N₃ from the Materials Project. The higher that is, the less dissolves there. The other elements' sites weren't calculated, and may be cheaper. The host lies 293 meV per atom above its competing phases, which set the chemical potentials. Its own atoms' are on average that much higher, and one element's may be several times that, which would shift the heats.", "Relaxing moves the nearest atoms: 4 Al by 0.07 Å outwards on average; 2 Ti by 0.05 Å outwards on average. By the cell's stress and the host's bulk modulus, each atom of O would swell the crystal by 0.7 Å³, or 8% of a mean atom's volume. No moment was put on the solute.", "The remaining notes are on the crystal's structure and ground state.", "The magnetic order is undecided, since the lowest states are too close to rank with confidence. DFT often gives a metal weak moments that the real one lacks, so this one's may not be real."]}, "run_times": {"this_property": ["Choice of a supercell: 2 s on 16 vCPUs (AMD EPYC).", "r²SCAN single point, 6 runs (8 atoms, 2,304 k-points, spin-polarised): 57 to 65 s each on 4 vCPUs, summing to 6.1 min.", "r²SCAN single point, 2 runs (96 atoms, 192 k-points): 2.6 to 3.4 min each on 16 vCPUs (AMD EPYC).", "r²SCAN relaxation in a fixed cell, 8 runs (96 atoms, 3×3×3 k-mesh, spin-polarised): from 55 s (4 steps) to 4.2 min (6 steps) on 16 vCPUs (AMD EPYC), summing to 15 min.", "Together these used 5.9 vCPU-hours.", "Its runs, timed or not, include those on the perfect crystal, but not any shared ones behind its elements' energies and its competing phases."]}}